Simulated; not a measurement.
{"formula": "V2CSb", "space_group": "R-3m", "property": "optical response and colour of a metal", "method": {"name": "r²SCAN", "program": "dft", "known_error": "In our tests on 21 metals, its reflectance near 633 nm missed the measured one by 4 percentage points in the median, but by 19 to 28 in copper, TiN and AuAl₂, and in an earlier test by 38 in VN."}, "notes": ["The spectrum is that of independent particles, without local fields or spin–orbit coupling. The free electrons' damping isn't calculated, but taken as 0.1 eV. The transitions between bands are smeared by 0.1 eV, and their lifetimes, which would smooth peaks and dips, are left out.", "A reflectance is a flat surface's at normal incidence, and the colour is that of its mirror reflection in daylight. They and ε are means over polarisations. The film is free-standing and has that mean ε, and the sunlight is AM1.5G. The sphere is far smaller than the wavelength, and a value for a range is a mean over photon energy. The dip is the lowest clear local minimum from 390 to 750 nm, and its place is only rough.", "These are the figures of the magnetic order that is given, and can change much with that order. The plasma energy and colour can be far off if the moments are false.", "The lowest plasmon is taken as the first energy at which ε₁ rises through zero with an ε₂ under 2, or under 5 if that zero is sharp. The strongest peak of energy loss can lie far higher. Over 8 eV ε₁ often grazes zero, so the plasmon can be many eV wide, and another zero could have counted. Its energy hasn't been tested against measurement.", "The remaining notes are on the crystal's structure and ground state.", "r²SCAN can give a metal moments that are too large, or that the real one lacks, and can choose the wrong order."], "values": {"unscreened_plasma_energy_of_free_electrons_eV": 4.02, "least_unscreened_plasma_energy_over_polarisations_eV": 1.76, "polarisation_of_plasmon_and_onset": "across c", "lowest_plasmon_eV": 17.45, "interband_onset_eV": null, "reflectance_percent": {"450 nm": 46, "550 nm": 59, "633 nm": 63, "650 nm": 64}, "permittivity_at_633_nm": {"ε1": -8.2, "ε2": 23}, "dip_in_reflectance": {"wavelength_nm": 400, "reflectance_percent": 41}, "interband_ε2": {"0.5 eV": 62, "0.75 eV": 63, "1 eV": 44, "1.25 eV": 39, "1.5 eV": 41, "2 eV": 22, "3 eV": 12, "5 eV": 14}, "plasmonic_quality_−ε1/ε2_at_633_nm": 0.35, "colour_CIELAB": {"L*": 81, "a*": 0, "b*": 12, "C*": 12}, "sunlight_absorbed_by_an_opaque_piece_percent": 38, "daylight_through_a_10_nm_film_percent": 24, "width_of_hyperbolic_range_eV": 0.0, "absorption_of_a_small_sphere_in_water_um2_per_um3": {"400 to 700 nm": 16, "700 to 1350 nm": 3.6}, "mean_interband_ε2_from_800_to_2500_nm": 49}, "structure": {"cell": {"a": 3.164, "c": 19.078}, "sites": [["V", "6c", 0, 0, 0.2836], ["C", "3a", 0, 0, 0], ["Sb", "3b", 0, 0, 0.5]], "relaxed_in": "r²SCAN", "starting_structure": "a calculated one from the Alexandria database"}, "ground_state": {"method": "r²SCAN", "program": "dft", "energy_above_hull_meV_per_atom": 96, "magnetic_order": "antiferromagnetic"}, "notes_on_the_results": {"notes": ["The free electrons' plasma energy is 4.02 eV (4.8 across c and 1.8 along c). The plasmon is given for light polarised across c, where the crystal conducts best. That polarisation's ε₁ first rises through zero at 1.18 eV, but with an ε₂ of 34 that is too damped to count as a plasmon. The lowest zero that is sharp, or has little loss, is the plasmon at 17.45 eV.", "Up to 8 eV, the mean ε₂ of the transitions between bands has a local peak of 16 at 3.8 eV. For light polarised across c, the ε₂ of the transitions between bands is already over 1 at 0.3 eV, the lowest energy that is looked at, so no onset is given. A clear window, in which it stays under 1 just above the plasmon, is looked for only where the plasmon lies under 5 eV.", "At 633 nm, depending on the polarisation, it reflects 62% across c and 67% along c, a contrast of 5 points.", "Between 0.5 and 5 eV, a small sphere of it in water absorbs with its most prominent peak at 3.00 eV, where its cross-section for each volume is 25 μm² per μm³ and ε is −0.92 + 7.6i for the polarisation that absorbs most. By 5 eV that cross-section has risen further, to 39. The sphere's plasmon needs ε₁ near −3.5 and a small ε₂.", "From 3.79 eV to 4.81 eV, ε₁ is negative for one polarisation and positive for another, and that is the widest of several such stretches. But to count as hyperbolic it has to be larger in size than ε₂ in both, and no such range is 0.05 eV wide. Within that stretch it comes nearest at 4.12 eV, where ε is −2.7 + 14i across c and 2.5 + 12i along c."]}, "run_times": {"this_property": ["r²SCAN single point with independent-particle optics (8 atoms, 1,024 k-points, 101 bands, k·p interpolation between the k-points, spin-polarised): 57 s on 16 vCPUs (AMD EPYC)."]}}